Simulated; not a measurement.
{"formula": "Cs2H6TeO6Cl2", "space_group": "P2_1/c", "property": "orbital make-up of the electronic states", "method": {"name": "r²SCAN, with Löwdin's projections of the states", "program": "our DFT code", "known_error": "In our tests on 61 crystals, our DFT code and VASP agreed within 0.05 eV on a centre and 1 point on a share nine times in ten, but another choice of orbitals often changes a share by 10 to 60% of itself, and typically moves a centre by 0.1 eV, or by 0.3 for an early metal's d and 0.7 for a metal's p."}, "notes": ["Our DFT code projects the states on free atoms' orbitals, made orthogonal by Löwdin's method, and our own script averages over energy, so counts and shares are approximate.", "A shell's centre is the mean energy of the middle 80% of its filled states, over all its element's atoms, and its marks are the means around their 10% and 90% points. Its count includes its share of the bonds, so a formally empty shell has one too.", "What a shell has below the lowest energy that is counted, as in the 2s bands of N, O and F, is left out, so its count can be short.", "Energies are from the valence-band top, and states are counted down to −12 eV, or −17 for Cs 5p and Te 5s. A shell may have gaps between its marks, so its centre is a mean and needn't be a level. Weight in a distant band can pull a mark far out, and the centre too.", "The shares of the highest filled and the lowest empty state are means over any states that are degenerate with them. Those within 0.3 eV can differ, since a flatter band nearby can outweigh that state.", "The rest of the states lies in shells that aren't named, such as most elements' outer s, or in no orbital, as between the atoms. Most metals' empty p shells aren't projected on, so their neighbours' counts and shares take in part of that weight.", "The empty d shell of Cs isn't projected on, so the other atoms' shares take in part of that weight.", "These states are calculated without spin–orbit coupling, which would split Cs 5p and Te 5p.", "The remaining notes are on the crystal's structure and ground state.", "The gap in r²SCAN is typically 20 to 30% too narrow, by our tests."], "structure": {"cell": {"a": 6.282, "b": 11.191, "c": 7.923, "beta": 107.83}, "sites": [["Cs", "4e", 0.2417, 0.1301, 0.5577], ["H", "4e", 0.1556, 0.6429, 0.3315], ["H", "4e", 0.2188, 0.6534, 0.6999], ["H", "4e", 0.3821, 0.0795, 0.0744], ["Te", "2a", 0, 0, 0], ["Cl", "4e", 0.3774, 0.6692, 0.1877], ["O", "4e", 0.0168, 0.6406, 0.3654], ["O", "4e", 0.1733, 0.5723, 0.7213], ["O", "4e", 0.2643, 0.0674, 0.9613]], "relaxed_in": "r²SCAN", "starting_structure": "a measured one from the Crystallography Open Database"}, "values": {"filled_shells": {"Cs 5p": {"electrons_per_atom": 6.0, "centre_eV": -5.61, "lower_mark_eV": -6.0, "upper_mark_eV": -5.0}, "H 1s": {"electrons_per_atom": 0.3, "centre_eV": -5.74, "lower_mark_eV": -8.5, "upper_mark_eV": -2.5}, "Te 5s": {"electrons_per_atom": 0.8, "centre_eV": -10.45, "lower_mark_eV": -10.5, "upper_mark_eV": -8.5}, "Te 5p": {"electrons_per_atom": 1.4, "centre_eV": -6.11, "lower_mark_eV": -7.2, "upper_mark_eV": -3.2}, "Cl 3p": {"electrons_per_atom": 5.7, "centre_eV": -0.24, "lower_mark_eV": -1.0, "upper_mark_eV": -0.1}, "O 2p": {"electrons_per_atom": 5.0, "centre_eV": -2.89, "lower_mark_eV": -6.8, "upper_mark_eV": -0.9}}, "shares_within_0.3_eV_of_the_valence_band_top_percent": {"Cl 3p": 87, "O 2p": 10, "H 1s": 1, "the rest": 2}, "shares_within_0.3_eV_of_the_conduction_band_bottom_percent": {"O 2p": 41, "Te 5s": 29, "H 1s": 4, "Cl 3p": 1, "the rest": 24}, "shares_of_the_highest_filled_state_percent": {"Cl 3p": 88, "O 2p": 11, "H 1s": 1, "the rest": 1}, "shares_of_the_lowest_empty_state_percent": {"O 2p": 36, "Te 5s": 25, "H 1s": 5, "Cl 3p": 1, "the rest": 33}}, "ground_state": {"method": "r²SCAN", "program": "our DFT code", "energy_above_hull_meV_per_atom": 0, "magnetic_order": "none"}, "notes_on_the_results": {"notes": ["The highest energy at which Cs 5p holds most of the states is −5.23 eV, with no empty range between that and the next filled states."]}, "run_times": {"this_property": ["Our DFT code, r²SCAN single point with density of states (34 atoms, 60 k-points, 400-point k-mesh for the density of states): 59 s on 16 vCPUs (AMD EPYC)."]}}